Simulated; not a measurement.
{"formula": "Pb4(BO3)2(SO4)", "space_group": "P2_1/c", "property": "the gap and the moments in a hybrid functional", "method": {"name": "a hybrid functional, starting from the crystal as relaxed in r²SCAN", "program": "dft", "settings": {"hybrid": "r2SCAN0"}, "run_in": "r²SCAN0", "as_run": ["The DFT code calculated the crystal as relaxed in r²SCAN, with no atom moved, in r²SCAN0, which has 25% exact exchange at every range, with the rest of exchange and correlation from r²SCAN."], "in_general": "Bands and any moments are made self-consistent in the hybrid from the ground state's magnetic order, with atoms held and without spin–orbit coupling. The less a crystal screens, the more exact exchange it needs. In our tests against 125 nonmagnetic solids' measured gaps, HSE06 was mostly nearer where PBE0 gave under 5 eV, which averaged 0.5 too wide. PBE0 was nearer above. Beyond 6.5 eV both fell short. The DFT code gives the levels and the moments, and our own scripts find the band edges among them.", "caveats": ["Spin–orbit coupling, which is left out, may narrow this gap. In our tests on 186 insulators with lead, pooled over methods from PBE and r²SCAN to hybrids and G₀W₀, it took 0.3 eV off the gap in the median, and up to 1.4."]}, "notes": ["The DFT code calculated the crystal as relaxed in r²SCAN, with no atom moved, in r²SCAN0, which has 25% exact exchange at every range, with the rest of exchange and correlation from r²SCAN."], "structure": {"cell": {"a": 6.983, "b": 15.913, "c": 9.572, "beta": 109.64}, "sites": [["Pb", "4e", 0.0023, 0.1816, 0.4241], ["Pb", "4e", 0.138, 0.062, 0.7944], ["Pb", "4e", 0.35, 0.0682, 0.2014], ["Pb", "4e", 0.4535, 0.6718, 0.9118], ["B", "4e", 0.2044, 0.2447, 0.2267], ["B", "4e", 0.267, 0.5025, 1.0003], ["S", "4e", 0.289, 0.6326, 0.5109], ["O", "4e", 0.0594, 0.2015, 0.7439], ["O", "4e", 0.0925, 0.5961, 0.5051], ["O", "4e", 0.1819, 0.5095, 0.8475], ["O", "4e", 0.2316, 0.0676, 0.5736], ["O", "4e", 0.257, 0.2445, 0.1014], ["O", "4e", 0.2835, 0.1828, 0.3337], ["O", "4e", 0.2983, 0.7236, 0.5514], ["O", "4e", 0.3173, 0.624, 0.3649], ["O", "4e", 0.3904, 0.5667, 0.0764], ["O", "4e", 0.4569, 0.5898, 0.6287]], "relaxed_in": "r²SCAN", "starting_structure": "a measured one from the Crystallography Open Database"}, "values": {"band_gap_by_r²SCAN0_in_eV": 5.2}, "notes_on_the_results": {"notes": ["Band gap (r²SCAN0): 5.20 eV, indirect, from the zone-boundary point k = (0, 0.5, 0.5) to Γ. The least direct gap is 5.38 eV, at Γ. Spin–orbit coupling, which is left out, may narrow this gap. In our tests on 186 insulators with lead, pooled over methods from PBE and r²SCAN to hybrids and G₀W₀, it took 0.3 eV off the gap in the median, and up to 1.4. r²SCAN's own gap is 3.49 eV, and its least direct gap is 3.62 eV. Here k is in the reciprocal axes of the conventional cell."]}, "run_times": {"this_calculation": ["r²SCAN0 single point with band energies (68 atoms, 6 k-points, bands at 6 k-points): 98 s on 32 vCPUs (AMD EPYC)."]}}